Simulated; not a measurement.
{"title": "COF₂ breaking its C–F bond, on bare Ge(100), with buckled dimers (p(2×2))", "sort": "an etchant's dissociation", "process": "chemical etching, by neutral molecules or atoms in a vacuum, with no ions, light or solvent", "equation": "the surface + COF₂(g) → COF (on 1 Ge) + F (on 1 Ge)", "notation": "A star marks an atom that is bound to the rest of the solid, a dot a dangling bond, and (g) one molecule or atom in the gas.", "surface": "bare Ge(100), with buckled dimers (p(2×2)).", "molecules": ["COF₂, carbonyl fluoride"], "series": [{"series": "A molecule breaks one of its bonds on a bare surface (the surface: bare Ge(100), with buckled dimers (p(2×2)))", "what_changes": "the etchant", "here": "COF₂"}, {"series": "A molecule breaks one of its bonds on a bare surface (the etchant: COF₂)", "what_changes": "the surface and its site", "here": "bare Ge(100), with buckled dimers (p(2×2))"}], "method": {"slab": "The slab was cut from the bulk crystal, with 7 atomic layers and an H-capped back. The lowest 2 layers and their H are held. For this record DFT relaxed all but the 32 held atoms of the slab's 72 (Ge₅₆H₁₆), in a periodic cell of 11.31 by 11.31 Å at 90° (1.28 nm²) that is 25 Å high. The cell's sides and the held atoms' places were set beforehand, with our DFT code, another plane-wave PAW code.", "dft": "Plane-wave PAW DFT in VASP 6.6.1, with a cutoff of 500 eV, a 2×2 mesh of k-points shifted from Γ by 0.5 and 0.5 of a step, Gaussian smearing of 0.01 eV and a dipole correction. Each gas is one molecule in a box, at the same cutoff. The PAW datasets are VASP's C_GW_new, F_GW_new, Ge_GW, Ge_d, H_GW and O_GW_new, whose projectors are applied in real space on slabs. Of an element's two, the one with the d shell as valence is for its atoms in the bonds that the search named, those that leave, those bound to N, O or F before the step, and a gas's. Structures were converged on r²SCAN+rVV10's own forces, to 0.03 eV/Å unless a doubt says otherwise, by our optimiser, in which a learned potential only chooses the next point. Each energy is then a single point from a fresh start, with its total moment held at a whole number. Where a closed shell on a slab had orbitals that polarise easily, or a narrow gap, a start with opposed moments was tried too, and a triplet if that won, if the gap was narrow or, in r²SCAN+rVV10, if one atom had filled and empty levels close together. A molecule with a small gap was tried at other total moments. Other methods began from r²SCAN+rVV10's moments, and on a slab kept an open shell's total. The lowest state is given, and that search can miss a lower one. The values in HSE06-D3(BJ), rev-vdW-DF2 and RPBE are such single points on r²SCAN+rVV10's structures, and not those methods' own minima or saddles. RPBE has no dispersion term, so can put a state that dispersion binds, as it does a large adsorbed molecule, far too high. Short launches in RPBE start each run, seed its spins, and print the charges of r²SCAN+rVV10's orbitals, which they then hold still. Their energies and forces, of which VASP can warn, aren't used. HSE06's exact exchange is on VASP's coarser grid (PRECFOCK = Fast), which by an estimate puts about 1% of such cases off by 0.02 to 0.05 eV, or over 10% of a small value.", "search": "Paths were searched with the potential PET-MAD (PET-MAD-S 1.6, learned from r²SCAN without spin), with D3(BJ) added. From 8 choices of reacting atoms it relaxed 111 poses with the bonds half made, tried to climb from 16 of them to saddles, and drove the bonds from 10 other starts, and found 12 paths, repeats included. The choices were of these sorts: with only F drawn to Ge; with F drawn to Ge and C to Ge. 5 of the lowest paths were then tried in DFT. The record gives one that runs downhill from the gas if there is one, and otherwise the lowest, preferring those without side reactions. Each saddle has a negative curvature in DFT, and was followed down on both sides. A lower path, or another reaction altogether, may exist. Any barrier between the gas and the path's start wasn't searched for in DFT. Beside those counts, a second search from 40 new starts, with another learned potential, offered DFT no further path. The lowest product was sought from poses of the whole gas, and then by 210 relaxations in another learned potential, with the fragments set down at random sites or as in like cases' products. DFT relaxed 4 of the forms that those searches gave. The times that are listed leave out those searches' runs on the potentials.", "zero_point_terms": "They are harmonic, from the vibrations of 10 atoms at and around the reacting bonds, with all the others held. DFT's are from central differences of 0.03 Å, which soften the turning of an X–H, so that a free H₂'s or HF's reads up to about 200i cm⁻¹. "}, "known_errors": ["This sort of step hasn't been checked against measurements. Where 17 saddles from the same search were set against experiments, mostly for small molecules on silicon and metals, r²SCAN+rVV10's energy from the gas was off by 0.38 eV on average (70% of their mean size), and too low in 16. These checks, and any counts of repeated searches, are from calculations in our DFT code, another code. The quickest 26 of 28 steps that were searched afresh in both codes had the same sort of outcome, though in one a search found only a part of the path. Their r²SCAN+rVV10 barriers and other energies differed by a mean 0.018 eV (under 2%), and by at most 0.05 eV but for two reaction energies (0.13 and 0.28 eV), whose searches probably found different products. The other 2 weren't compared.", "In a random 44 steps with a whole barrier, a harder search from another seed moved that by a mean 0.04 eV (3%), and lowered no highest saddle by over 0.05 eV, but in two it found only a barrier 0.3 or 0.5 eV (5 or 48%) higher. Of eight with a partial or stray path, it lowered one by 1.05 eV (75% of those barriers' mean). Of 11 with no barrier, it gave a saddle in one. ", "Energies are electronic ones, extrapolated to no smearing, with no zero-point, thermal or entropy terms and no spin–orbit coupling. They hold for this slab and coverage, and the slab's size wasn't varied for this case.", "The usual search tries only some starts, at nearby pairs of sites, so for a dissociation it can miss a much easier route, such as an attack from another side or by a farther atom."], "doubts": ["The p(2×2) buckling stands in for the real face's closely related c(4×2).", "Some of these results are doubtful; see the notes after them."], "reacting_bonds": {"mechanism_searched": "One C–F bond parts. The halves were drawn towards open atoms of the surface, but are free to end anywhere, or to part further.", "site_and_mechanism": "with F drawn to Ge and C to Ge", "bonds_to_break": ["F75–C73"], "pairs_that_the_search_drew_together": ["Ge50–F75", "Ge53–C73"]}, "outcome": "One saddle was found on the path.", "values": [{"quantity": "barrier, for a later part of the step", "definition": "The energy of the saddle less that of the path's start.", "eV": {"r²SCAN+rVV10": 0.26, "HSE06-D3(BJ)": 0.4, "rev-vdW-DF2": 0.21, "RPBE": 0.27}, "agreement": "The slab's 3 methods with dispersion span 0.19 eV, or 73% of r²SCAN+rVV10's value.", "zero_point_term_to_add_eV": {"r²SCAN+rVV10": -0.03}}, {"quantity": "saddle's energy from the gas, for a later part of the step", "definition": "The energy of the saddle less that of the reactants apart. It's negative where the saddle lies below the gas's level.", "eV": {"r²SCAN+rVV10": -0.31, "HSE06-D3(BJ)": 0.06, "rev-vdW-DF2": -0.23, "RPBE": 0.47}, "agreement": "The slab's 3 methods with dispersion disagree on the sign, and span 0.37 eV, or 119% of r²SCAN+rVV10's value. RPBE, without dispersion, has the opposite sign to r²SCAN+rVV10.", "zero_point_term_to_add_eV": {"r²SCAN+rVV10": -0.03}}, {"quantity": "reverse barrier, for a part of the step", "definition": "The energy of the saddle less that of the path's end.", "eV": {"r²SCAN+rVV10": 1.64, "HSE06-D3(BJ)": 1.87, "rev-vdW-DF2": 1.47, "RPBE": 1.85}, "agreement": "The slab's 3 methods with dispersion span 0.40 eV, or 24% of r²SCAN+rVV10's value.", "zero_point_term_to_add_eV": {"r²SCAN+rVV10": 0.01}}, {"quantity": "largest rise", "definition": "Each method's own largest rise from one state to a later one, between the reactants and the products, among the states that it calculated. In r²SCAN+rVV10 it's from the path's start to the saddle.", "eV": {"r²SCAN+rVV10": 0.26, "HSE06-D3(BJ)": 0.4, "rev-vdW-DF2": 0.21, "RPBE": 0.47}, "agreement": "The slab's 3 methods with dispersion span 0.19 eV, or 73% of r²SCAN+rVV10's value.", "zero_point_term_to_add_eV": {"r²SCAN+rVV10": -0.03}}, {"quantity": "adsorption energy, as an adduct", "definition": "The energy of the path's start less that of the reactants apart. It's negative where the gas binds, and includes the adduct's new bonds (Ge52–C73 at 2.13 Å and Ge53–O74 at 1.94 Å). Only places near the reacting sites were searched.", "eV": {"r²SCAN+rVV10": -0.57, "HSE06-D3(BJ)": -0.34, "rev-vdW-DF2": -0.44, "RPBE": 0.2}, "agreement": "The slab's 3 methods with dispersion agree on the sign, and span 0.23 eV, or 40% of r²SCAN+rVV10's value. RPBE, without dispersion, has the opposite sign to r²SCAN+rVV10.", "zero_point_term_to_add_eV": {"r²SCAN+rVV10": 0.0}}, {"quantity": "reaction energy", "definition": "The energy of the path's end less that of the reactants apart. It's negative where the step releases energy. The product is the minimum in which this path ends, and may not be the lowest.", "eV": {"r²SCAN+rVV10": -1.95, "HSE06-D3(BJ)": -1.81, "rev-vdW-DF2": -1.7, "RPBE": -1.38}, "agreement": "The slab's 3 methods with dispersion agree on the sign, and span 0.25 eV, or 13% of r²SCAN+rVV10's value. RPBE, without dispersion, has the same sign as r²SCAN+rVV10.", "zero_point_term_to_add_eV": {"r²SCAN+rVV10": -0.04}}], "notes": ["A separate search over sites and conformers found no product of this equation alone that lies more than 0.05 eV below this path's."], "states": {"about": "All of these are r²SCAN+rVV10's, unless a key names another method. An atom's number is its place in the cell, and a bonded neighbour is any atom within about 1.3 times the sum of the covalent radii, which at a saddle can be a mere contact. Energies count from the surface before the step, with any arriving gas far away. An imaginary wavenumber is from DFT's curvature along a direction that the optimiser's model gave, so its size is roughly a lower limit. Stiff vibrations are the harmonic ones above 1300 cm⁻¹, of the atoms around the reacting bonds alone. A slab's gap and edges are those of the whole thin slab at its k-points, surface states and underside included, so they aren't the material's own. Those points omit Γ, so they can overstate even the slab's gap, and serve only to compare states. Where a molecule has no bound empty level, its LUMO is a state of its box. The dipole is the whole cell's, and is positive where its positive end is on top. Bader's charges are left out where their basins were doubtful, and on a slab with covalent bonds between like atoms, where their signs can mislead. Hirshfeld's are on another scale, and are usually several times smaller. ", "in_order": [{"state": "the surface before the step", "is": "a minimum", "bonded_neighbours_Å": {"Ge50": "Ge47 2.53, Ge42 2.53, Ge53 2.53", "Ge53": "Ge46 2.44, Ge45 2.44, Ge50 2.53"}, "hirshfeld_charges_e": {"Ge50": -0.04, "Ge53": 0.09}, "gap_eV": {"r²SCAN+rVV10": 0.41, "HSE06-D3(BJ)": 0.75}, "band_edges_from_the_vacuum_eV": {"r²SCAN+rVV10": {"highest_filled": -4.99, "lowest_empty": -4.58}, "HSE06-D3(BJ)": {"highest_filled": -5.08, "lowest_empty": -4.33}}, "dipole_e_Å": -0.16}, {"state": "the arriving gas", "is": "a molecule of COF₂", "lengths_Å": {"F75–C73": 1.32}, "stiff_vibrations_per_cm": [1967], "bonded_neighbours_Å": {"C73": "O74 1.17, F75 1.32, F76 1.32", "F75": "C73 1.32"}, "hirshfeld_charges_e": {"C73": 0.34, "F75": -0.06}, "homo_lumo_gap_eV": {"r²SCAN+rVV10": 7.49, "HSE06-D3(BJ)": 9.05}}, {"state": "the path's start", "is": "a minimum", "energy_eV": -0.57, "lengths_Å": {"F75–C73": 1.39, "Ge50–F75": 3.45, "Ge53–C73": 2.86}, "bonded_neighbours_Å": {"Ge50": "Ge42 2.53, Ge47 2.54, Ge53 2.58", "Ge53": "O74 1.94, Ge45 2.44, Ge46 2.56, Ge50 2.58", "C73": "O74 1.32, F76 1.36, F75 1.39, Ge52 2.13", "F75": "C73 1.39"}, "hirshfeld_charges_e": {"Ge50": -0.01, "Ge53": 0.15, "C73": 0.17, "F75": -0.13}, "gap_eV": {"r²SCAN+rVV10": 0.54, "HSE06-D3(BJ)": 0.88}, "dipole_e_Å": -0.5, "other_bonds_since_the_reactants": "Ge52–C73 and Ge53–O74 formed"}, {"state": "the saddle", "is": "a saddle", "energy_eV": -0.31, "lengths_Å": {"F75–C73": 1.64, "Ge50–F75": 3.28, "Ge53–C73": 2.93}, "imaginary_wavenumber_per_cm": 252, "stiff_vibrations_per_cm": [1308], "bonded_neighbours_Å": {"Ge50": "Ge42 2.51, Ge47 2.53, Ge53 2.56", "Ge53": "O74 2.04, Ge45 2.44, Ge50 2.56, Ge46 2.60", "C73": "O74 1.28, F76 1.34, F75 1.64, Ge52 2.08", "F75": "C73 1.64, Ge49 2.35"}, "hirshfeld_charges_e": {"Ge50": -0.01, "Ge53": 0.16, "C73": 0.17, "F75": -0.18}, "gap_eV": {"r²SCAN+rVV10": 0.67, "HSE06-D3(BJ)": 1.01}, "dipole_e_Å": -0.47, "other_bonds_since_the_reactants": "Ge49–F75, Ge52–C73 and Ge53–O74 formed"}, {"state": "the path's end", "is": "a minimum", "energy_eV": -1.95, "lengths_Å": {"F75–C73": 3.78, "Ge50–F75": 4.16, "Ge53–C73": 4.62}, "stiff_vibrations_per_cm": [1843], "bonded_neighbours_Å": {"Ge50": "Ge42 2.53, Ge47 2.53, Ge53 2.53", "Ge53": "Ge46 2.44, Ge45 2.44, Ge50 2.53", "C73": "O74 1.18, F76 1.37, Ge52 2.00", "F75": "Ge49 1.76"}, "hirshfeld_charges_e": {"Ge50": -0.01, "Ge53": 0.12, "C73": 0.15, "F75": -0.25}, "gap_eV": {"r²SCAN+rVV10": 0.58, "HSE06-D3(BJ)": 0.93}, "dipole_e_Å": -0.65, "other_bonds_since_the_reactants": "Ge49–F75 and Ge52–C73 formed"}]}, "structures": {"about": "Positions in Å of the reacting groups and the atoms that hold them, with the vacuum along +z. The minima and saddles are r²SCAN+rVV10's. The slab is periodic in its plane, so two bonded atoms may be printed a cell apart.", "the path's start": "Ge42 7.23 7.12 14.01; Ge45 9.81 4.34 13.66; Ge46 12.66 7.10 14.26; Ge47 9.84 9.66 14.13; Ge49 6.25 5.05 14.82; Ge50 8.82 8.00 15.76; Ge52 8.16 3.50 15.22; Ge53 10.49 6.11 15.19; C73 9.19 4.25 16.93; O74 10.31 4.89 16.68; F75 8.25 5.10 17.53; F76 9.41 3.26 17.83", "the saddle": "Ge42 7.23 7.14 13.99; Ge45 9.84 4.34 13.70; Ge46 12.62 7.10 14.30; Ge47 9.83 9.69 14.10; Ge49 6.29 5.09 14.91; Ge50 8.75 8.09 15.74; Ge52 8.10 3.44 15.08; Ge53 10.37 6.18 15.21; C73 8.75 4.35 16.83; O74 9.80 5.08 16.82; F75 7.44 5.33 16.94; F76 8.61 3.65 17.96", "the path's end": "Ge42 7.24 7.10 14.06; Ge45 9.84 4.31 14.00; Ge46 12.77 7.23 14.09; Ge47 9.86 9.75 14.10; Ge49 6.12 5.19 15.15; Ge50 8.86 8.09 15.73; Ge52 7.91 3.41 15.20; Ge53 10.61 6.44 14.92; C73 8.49 2.93 17.05; O74 9.46 3.29 17.63; F75 5.77 5.55 16.84; F76 7.59 2.08 17.65"}, "notes_on_the_results": {"doubts": ["The path starts from an adduct, with Ge52–C73 formed already. No saddle was located for that, and any adsorption energy may be an adduct's."]}, "run_times": ["search for the step's paths with the learned potential PET-MAD and D3(BJ) (76 atoms): 1,605 s on 16 vCPUs (AMD EPYC).", "starts for a second search with the learned potential PET-MAD and D3(BJ) (76 atoms): 252 s on 8 vCPUs (AMD EPYC).", "searches for saddles and their ends with a learned potential, and not DFT (76 atoms): 70 s on one shared H100.", "r²SCAN+rVV10 relaxation in VASP, with the learned potential PET-MAD choosing the steps, 8 runs (72 to 76 atoms): 417 to 1,704 s each on 32 vCPUs (AMD EPYC).", "r²SCAN+rVV10 single point in VASP, after a rough start in RPBE, 11 runs (72 to 76 atoms): 974 to 1,904 s each on 32 vCPUs (AMD EPYC, Intel Xeon).", "r²SCAN+rVV10 relaxation of a molecule in VASP, with the learned potential PET-MAD choosing the steps (4 atoms): 619 s on 8 vCPUs (AMD EPYC).", "r²SCAN+rVV10 single point of a molecule in VASP, after a rough start in RPBE (4 atoms): 80 s on 8 vCPUs (AMD EPYC).", "r²SCAN+rVV10 search for saddles and their ends in VASP, with the learned potential PET-MAD choosing the steps (76 atoms): 16,216 s on 32 vCPUs (Intel Xeon).", "rev-vdW-DF2 single point of a molecule in VASP, after a rough start in RPBE (4 atoms): 43 s on 8 vCPUs (AMD EPYC).", "RPBE single point of a molecule in VASP, after a rough start in RPBE (4 atoms): 26 s on 8 vCPUs (AMD EPYC).", "HSE06-D3(BJ) single point of a molecule in VASP, after a rough start in RPBE (4 atoms): 36 s on 8 vCPUs (AMD EPYC).", "rev-vdW-DF2 single point in VASP, after a rough start in RPBE, 4 runs (72 to 76 atoms): 501 to 1,203 s each on 16 vCPUs (AMD EPYC).", "RPBE single point in VASP, after a rough start in RPBE, 4 runs (72 to 76 atoms): 378 to 663 s each on 16 vCPUs (AMD EPYC, Intel Xeon).", "HSE06-D3(BJ) single point in VASP, after a rough start in RPBE, 4 runs (72 to 76 atoms): 647 to 3,212 s each on 32 vCPUs (AMD EPYC, Intel Xeon).", "r²SCAN+rVV10 force constants by finite differences in VASP, 4 runs (72 to 76 atoms): 2,876 to 8,544 s each on 32 vCPUs (AMD EPYC, Intel Xeon).", "r²SCAN+rVV10 force constants by finite differences in VASP (4 atoms): 555 s on 8 vCPUs (AMD EPYC)."]}